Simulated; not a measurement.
{"formula": "Li2NiO2", "space_group": "Immm", "property": "spin–orbit splittings at the band edges", "method": {"name": "r²SCAN with spin–orbit coupling", "program": "dft", "known_error": "In our tests on 11 semiconductors with no atom heavier than tellurium, r²SCAN's split-off energies were typically 5% under the measured ones (in Carrier and Wei, arXiv:cond-mat/0403409), while its gaps are usually too narrow, and its spin splittings have had only one test against measurement (Sakano et al., arXiv:1205.3005)."}, "notes": ["The bands, and so the gap, were made self-consistent with spin–orbit coupling, with no atom moved.", "The crystal has an inversion, which with time reversal keeps every level twofold, so no band's spins are split.", "Coordinates of k are in the reciprocal axes of the conventional cell.", "The remaining notes are on the crystal's structure and ground state.", "A real form can lie above another if it is made at high pressure or temperature. DFT can also misrank two forms, as r²SCAN puts rutile above anatase, and hcp Co above bcc.", "In a compound of low-spin Fe, Co or Ni without moments, the gap in r²SCAN+U can be too wide as well as too narrow."], "structure": {"cell": {"a": 2.769, "b": 3.738, "c": 8.918}, "sites": [["Li", "4i", 0, 0, 0.2995], ["Ni", "2a", 0, 0, 0], ["O", "4j", 0.5, 0, 0.1423]], "relaxed_in": "r²SCAN+U (U = 2.4 eV on Ni)", "starting_structure": "a measured one from the Crystallography Open Database"}, "values": {"r²SCAN_gap_without_the_coupling_eV": 1.18, "r²SCAN_gap_with_the_coupling_eV": 1.18, "valence_top_at": "near k = (0, 0.12, 1)", "conduction_bottom_at": "near k = (0.28, 0, 1)", "valence_spin_splitting_meV": 0, "valence_spin_splitting_coefficient_α_eV_Å": 0, "conduction_spin_splitting_meV": 0, "conduction_spin_splitting_coefficient_α_eV_Å": 0}, "ground_state": {"method": "r²SCAN+U", "program": "dft", "energy_above_hull_meV_per_atom": 56, "magnetic_order": "none"}, "notes_on_the_results": {"notes": ["Without the coupling, neither edge is a threefold level that lies clear of the other bands, so no split-off energy is given.", "The remaining notes are on the crystal's structure and ground state.", "The crystal lies 56 meV per atom above another structure of this formula, one from the Materials Project in space group P-3m1."]}, "run_times": {"this_property": ["r²SCAN single point, 2 runs (5 atoms): 4 s (200 k-points) and 8 s (972 k-points) on 4 vCPUs (AMD EPYC).", "r²SCAN single point with band energies, 3 runs (5 atoms, 200 k-points): from 4 s (bands at 15 k-points) to 6 s (bands at 38 k-points) on 4 vCPUs (AMD EPYC), summing to 15 s.", "r²SCAN+SOC single point with band energies (5 atoms, 200 k-points, with a search for the band edges over many further k-points): 12 s on 4 vCPUs (AMD EPYC).", "Together these used 2.6 vCPU-minutes."]}}